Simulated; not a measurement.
{"film": "amorphous InGaZnO₄", "defect": "an oxygen vacancy", "series": "Oxygen vacancies in amorphous InGaZnO₄, from site to site", "method": "Plane-wave PAW DFT in our DFT code, at the one k-point (¼, ¼, ¼) and at the film's own fixed lattice. r²SCAN found the structures, with the middle of a smooth cutoff at 330 eV in the searches and then at 540 eV. HSE06, DD-PBE0 and HISS are single points at those structures, at 510 eV. DD-PBE0 has 1/ε∞ = 0.276 of exact exchange, by the film's calculated ε∞, and HISS is a double range-separated hybrid. An even number of electrons was relaxed without spin, and then tested for a lower magnetic state in r²SCAN, but in the hybrids only at saddles with a narrow gap. \"HSE06, relaxed\" is no single point, but has each structure converged again in HSE06. At each charge DFT relaxed starting structures about the site, and for a full shell that stayed there a learned potential proposed more. The lowest form at the site was taken, which needn't be the lowest in the cell. Where hops were searched, it then settled, step by step, into any lower minimum that it reaches with its electrons kept, either over less than 0.2 eV or, if that minimum is no hop away, by a way no higher than its lowest hop. Values are for the settled form unless they say otherwise. A vacancy lies at that O site of the perfect film which is left over when all O are matched to those by the least movement, so it can move while trapped electrons stay on some of the same metals. An ionised one often settles at another site, and its main level then includes that move. Annealing, which wasn't done, would let an ionised one find lower sites and the glass close up further about it, and so raise its levels. A formation energy has the Fermi level at the conduction edge, counts O from ½O₂ and H from ½H₂ at rest, and has Kumagai and Oba's correction for a charge's images. A level (q/q′) is the Fermi level at which those charges tie. Levels are counted from the same method's conduction edge in the perfect cell, with its atoms at rest, so a negative one is in the gap and a positive one in the band. That edge is at Γ, from a 2×2×2 mesh. Electrons that spread over more than a quarter of the atoms are the band's, and give no value. Atoms' shares and charges, lengths and harmonic wavenumbers are r²SCAN's. A free energy adds the ideal gas and three modes for each atom that comes or goes, and no other change in the film's vibrations or edges. To see whether the glass itself had relaxed, each full shell's form was undone, with any missing O put back in the best of up to 25 holes. A form one hop away wasn't, and may include such a gain. It's the end of one of the lowest few hops, and others may end lower. In, Ga and Zn count as bonded to O within 2.65, 2.35 and 2.5 Å, and to H within 2.45, 2.2 and 2.25. A bond to O is broken or made if it passes that by 0.15 Å on both sides. Coordinates are in Å from the O, the vacant site, the H or the middle of two H.", "film's_making": "The film is modelled by 8 cubic, periodic and stoichiometric cells of 168 atoms, with no surface and no hydrogen of their own. A learned potential cooled each from a melt, at 10 K/ps from 1,900 to 700 K, at no pressure. r²SCAN relaxed the cells to zero pressure, though a cube keeps a shear stress of about 1 GPa, and aged them: it put a vacancy (neutral, and +2) or a proton at each O, or a hydride beside each metal atom, relaxed, undid that and relaxed again, and kept any form that was over 0.04 eV lower with no O–O or metal–metal bond. A wider search can still find lower ones. A sputtered or ALD film isn't made so, and its structure may differ.", "known_errors": "At 34 sites r²SCAN's search was repeated with twice the effort and another seed. Of their 60 forms, 49 kept their energy within 0.05 eV. Seven came out lower, by up to 0.4 eV (about 30% of r²SCAN's gap), and four higher, by up to 0.75. Forms in five compositions were relaxed again in cells eight times as large, in r²SCAN at the lower cutoff and with no new search. Some bare vacancies then gave their electrons to the band, and fell by 0.4 to 1.5 eV (30% of r²SCAN's gap or more), so the small cell can hold forms that a film wouldn't. They were all three neutral ones whose filled level lay within 0.3 eV of the conduction edge, three of 13 from there to 0.7, and seven of nine at +1 within 0.6, but none of 13 deeper forms. With electrons kept at the defect, 39 levels moved by 0.05 eV (root mean square; 4% of that gap), and 81 formation energies by 0.06, but 20 others, in which more than five atoms move over 0.5 Å, by 0.18 (15%). At the same structures, 16 r²SCAN levels differed in VASP by 0.04 eV, and 40 formation energies by 0.07 (root mean squares; 3 and 5% of the gap). From each method's conduction edge, 29 levels lay on average 0.57 eV higher in r²SCAN than in the RPA with G₀W₀'s edge, and 0.40 higher in HSE06 (19 and 14% of G₀W₀'s gap). DD-PBE0's and HISS's differed from the RPA's by 2 and 5% of it (root mean squares), though their gaps are 17% wider. Where the ionised vacancy barely stays at its site, how far it settles depends on the search. ", "lab_check": "We found no measured thermodynamic level or formation energy of this defect in an amorphous film, so those and their trends with composition are unchecked. In crystalline ZnO, each method makes the vacancy deep, with no stable +1 charge, as is observed. Its filled level's depth there was 32% (1.0 eV) less than its absorption peak's energy in HSE06, which misses our bar of 0.8 eV, and 9 to 11% less in DD-PBE0 and HISS. With no bar set, 53 neutral vacancies' filled levels in amorphous InGaZnO₄ were compared with the mean optical depths of states in two sorts of transistor, which were put down to vacancies only by comparison with DFT. On average HSE06's were 17 and 31% too shallow, DD-PBE0's 36 and 13% too deep, and HISS's within 15%. HSE06's gap of amorphous InGaZnO₄ is 21% under measured ones, and DD-PBE0's and HISS's are 8 to 9% over.", "cell": {"atoms": "In24 Ga24 Zn24 O96", "side_Å": 12.84, "film's_density_g/cm³": 5.84}, "site": "cell 5, site 80 (InZn3), an O that was chosen at random, apart from its cell's others", "that_O_in_the_perfect_film": {"its_metals_(and_how_many_O_each_has)": "Zn at 1.93 Å (4 O), Zn at 2.01 Å (5 O), Zn at 2.02 Å (5 O), In at 2.16 Å (5 O)", "Bader_charge_e": -1.27, "electron's_potential_energy_over_the_mean_at_O_eV": 0.14, "atoms_within_3.5_Å_xyz": "O 0.00 0.00 0.00; Zn -0.28 1.30 -1.40; Zn -1.06 0.74 1.53; Zn 1.91 -0.08 0.64; In 0.04 -1.64 -1.40; O 1.04 1.15 2.11; O 2.07 -1.59 -0.93; O -0.78 -0.17 -2.70; O -2.77 0.89 0.46; O 1.17 2.34 -2.17"}, "cell's_gap_eV": {"r²SCAN": 1.36, "HSE06": 2.48, "DD-PBE0": 3.43, "HISS": 3.39, "HSE06, relaxed": 2.52}, "calculated_static_permittivity_in_the_correction": 13.1, "charges": [{"charge": "+2", "starting_structures": "25, of which 9 went to another place or bonding", "has_settled_at_another_O_site": {"its_metals_(and_how_many_O_each_has)": "In at 2.08 Å (5 O), In at 2.11 Å (6 O), Zn at 2.18 Å (5 O), In at 2.21 Å (6 O)", "Bader_charge_e": -1.3, "electron's_potential_energy_over_the_mean_at_O_eV": 0.45}, "from_the_chosen_site_Å": 2.77, "film's_change": {"furthest_move": "O by 2.58 Å", "move_over_0.5_Å": "2 O", "bonds_broken": "2 In–O", "bonds_made": "1 In–O and 2 Zn–O"}, "atoms_within_3.5_Å_xyz": "O -0.55 -0.37 -1.84; In 1.50 0.85 -1.42; Zn -0.16 1.61 1.67; In -2.30 -0.07 -0.53; O 1.36 2.06 0.36; O 0.99 0.16 2.34; O -1.92 1.49 0.81; In 1.34 -1.80 1.28; O 2.55 -0.40 0.14; O 0.63 -2.70 -0.50; Ga -0.04 -2.18 -2.18; O -2.88 -1.86 0.14; O -0.27 -2.27 2.56", "formation_energy_eV": {"r²SCAN": 2.79, "HSE06": 3.08, "DD-PBE0": 3.95, "HISS": 4.24, "HSE06, relaxed": 3.14}, "of_which_the_images'_correction_in_r²SCAN_eV": 0.46, "formation_energy_at_the_chosen_site,_before_it_settles_eV": {"r²SCAN": 3.49, "HSE06": 3.72, "DD-PBE0": 4.58, "HISS": 4.81, "HSE06, relaxed": 3.78}}, {"charge": "+1", "starting_structures": "5, of which 5 gave electrons to the conduction band", "no_form": "r²SCAN found none here, and the hybrids weren't tried."}, {"charge": "0", "starting_structures": "34, of which 8 gave electrons to the conduction band", "trapped_electrons": {"of_the_highest_filled_level": "In with 3 O has 21% (and gains 0.74 e), Zn with 3 O has 11% (and gains 0.27 e), Zn with 4 O has 7% (and gains 0.14 e)", "closest_of_those_metals": "In–Zn at 2.65 Å, against 2.96 in the perfect film"}, "film's_change": {"furthest_move": "In by 0.81 Å", "move_over_0.5_Å": "1 In and 1 O", "bonds_broken": "1 In–O", "bonds_made": "1 In–O"}, "atoms_within_3.5_Å_xyz": "In -0.30 -1.24 -0.77; Zn -0.27 1.33 -1.42; Zn -1.13 0.81 1.57; Zn 2.11 -0.10 0.76; O 0.96 1.02 1.95; O 1.79 -1.54 -0.56; O -0.79 -0.21 -2.63; O -2.75 0.87 0.45; O -0.88 -3.25 -0.69; O 1.12 2.40 -2.21", "trapped_electrons'_Kohn–Sham_level_eV": {"r²SCAN": -0.71, "HSE06": -1.28, "DD-PBE0": -2.11, "HISS": -1.74, "HSE06, relaxed": -1.34}, "formation_energy_eV": {"r²SCAN": 3.74, "HSE06": 3.55, "DD-PBE0": 3.62, "HISS": 4.02, "HSE06, relaxed": 3.56}}], "level_(+2/0)_from_the_conduction_edge_eV": {"r²SCAN": 0.47, "HSE06": 0.23, "DD-PBE0": -0.16, "HISS": -0.11, "HSE06, relaxed": 0.21}, "stable_charge_at_the_conduction_edge,_before_any_hop": {"r²SCAN": "+2", "HSE06": "+2", "DD-PBE0": "0", "HISS": "0", "HSE06, relaxed": "+2"}, "those_methods_agree_on_it": false, "levels_with_every_charge_at_the_chosen_site_eV": {"(+2/0)": {"r²SCAN": 0.12, "HSE06": -0.09, "DD-PBE0": -0.48, "HISS": -0.4, "HSE06, relaxed": -0.11}}, "note_on_the_runs": "A run of rough relaxations has up to four, with the time of all and the steps of the longest.", "run_times": ["rough r²SCAN relaxations of a search, in our DFT code, 9 runs (167 to 168 atoms): 52 to 781 s each on 4 vCPUs (AMD EPYC, Intel Xeon).", "relaxations with a learned potential, and not DFT, 2 runs (167 atoms): 4 to 7 s each on one shared H100.", "rough r²SCAN relaxations of a search, in our DFT code, 17 runs (167 to 168 atoms): 55 to 311 s each on 8 vCPUs (AMD EPYC, Intel Xeon).", "r²SCAN relaxation and single point, in our DFT code, 3 runs (167 atoms): 206 to 256 s each on 8 vCPUs (AMD EPYC).", "single points in HSE06, DD-PBE0, HISS, with the search for lower states, in our DFT code, 3 runs (167 to 168 atoms): 36 to 46 s each on one H200.", "HSE06 relaxation and single point, in our DFT code, 3 runs (167 to 168 atoms): 19 to 24 s each on one H200.", "single points in HSE06, DD-PBE0, HISS, with the search for lower states, in our DFT code (167 atoms): 43 s on one H100.", "HSE06 relaxation and single point, in our DFT code (167 atoms): 21 s on one H100.", "the molecule O₂ in each method, in our DFT code (2 atoms): 231 s on 8 vCPUs (AMD EPYC).", "r²SCAN force constants by finite differences, in our DFT code (168 atoms): 224 s on 8 vCPUs (AMD EPYC).", "r²SCAN relaxation and single point, in our DFT code (168 atoms): 12 s on one H200.", "single points in r²SCAN, HSE06, DD-PBE0, HISS, with the search for lower states, in our DFT code (168 atoms): 130 s on one H100.", "single points in HSE06, with the search for lower states, in our DFT code (168 atoms): 35 s on one H200."]}